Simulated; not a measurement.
{"formula": "K2Fe2SeS3", "space_group": "P1", "property": "band gap", "method": {"name": "HSE06, without phonons or spin–orbit coupling", "program": "dft", "known_error": "In our tests on 44 magnetic insulators of 3d metals, HSE06 missed the measured gap, mostly an edge of absorption, by 0.7 eV on average, and was usually too wide."}, "notes": ["The least direct gap is taken within one spin.", "HSE06's band edges were sought on its k-mesh, at points where the ground state's bands lie at or near their edges, and where its own levels pointed to a narrower gap. So a place that symmetry doesn't fix is usually taken from those bands, and is only rough.", "HSE06 can open a false gap in a magnetic chalcogenide, pnictide or intermetallic compound of V, Cr, Fe, Co or Ni that is really a metal, or make a real gap far too wide: in one of our tests three times the measured one.", "Coordinates of k are in the reciprocal axes of the conventional cell.", "The remaining notes are on the crystal's structure and ground state.", "r²SCAN+rVV10 can choose the wrong magnetic order, or give one to a crystal that really has none."], "values": {"band_gap_eV": 2.27, "gap_type": "between opposite spins", "valence_top_at": "zone-boundary point k = (0.5, 0, 0)", "conduction_bottom_at": "zone-boundary point k = (0, 0, 0.5)", "least_direct_gap_eV": 2.47, "least_direct_gap_at": "near k = (−0.48, 0.03, 0.03)"}, "structure": {"cell": {"a": 5.455, "b": 6.65, "c": 6.669, "alpha": 115.98, "beta": 101.68, "gamma": 102.89}, "sites": [["K", "1a", 0, 0, 0], ["K", "1a", 0.5073, 0.2649, 0.7015], ["Fe", "1a", 0.0107, 0.6316, 0.3636], ["Fe", "1a", 0.5161, 0.6381, 0.3548], ["Se", "1a", 0.1538, 0.5516, 0.0332], ["S", "1a", 0.3666, 0.7169, 0.6574], ["S", "1a", 0.6508, 0.3264, 0.2674], ["S", "1a", 0.875, 0.9425, 0.4507]], "relaxed_in": "r²SCAN+rVV10", "starting_structure": "a calculated one from the Materials Project"}, "ground_state": {"method": "r²SCAN+rVV10", "program": "dft", "energy_above_hull_meV_per_atom": 1, "band_gap_eV": 1.17, "magnetic_order": "ferrimagnetic"}, "notes_on_the_results": {"notes": ["The valence top is in the spin of the positive moments, and the conduction bottom in the other.", "The remaining notes are on the crystal's structure and ground state.", "Its opposed Fe moments are equal, as in an antiferromagnet, and it counts as ferrimagnetic only because no symmetry relates their sites."]}, "run_times": {"this_property": ["HSE06 single point with band energies (8 atoms, 36 k-points, bands at 7 k-points, spin-polarised): 41 s on 16 vCPUs (Intel Xeon)."]}}